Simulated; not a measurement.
{"formula": "Ca3SbBO3", "space_group": "P6_3/mmc", "property": "electric field gradients and quadrupole couplings", "method": {"name": "r²SCAN", "program": "dft", "known_error": "In our tests on 74 crystals, 83 quadrupole couplings of various elements lay typically 10% from the measured ones, and within 25% four times in five, though small ones can be far off."}, "notes": ["The gradients are for atoms at rest. Vzz is the tensor's principal value of largest size. A coupling is the size of eQVzz/h, for the isotope's tabulated quadrupole moment Q (Stone, IAEA, INDC(NDS)-0833, 2021). A site's number counts its element's sites in the structure's order.", "Spin–orbit coupling is left out, which can move the gradients at and beside Sb. In our tests it moved some heavy elements' by next to nothing, and Bi's in Bi₂Se₃ by over half.", "The remaining notes are on the crystal's structure and ground state.", "The gap in r²SCAN is typically 20 to 30% too narrow, by our tests.", "With spin–orbit coupling a gap in r²SCAN is usually too narrow, so it needn't be nearer the real one than the gap without."], "values": {"sites": {"Ca1": {"Vzz_1e21_V_per_m2": 0.84, "asymmetry": 0.0, "isotope": "43Ca", "quadrupole_coupling_size_MHz": 0.827, "highest_NQR_line_MHz": 0.177}, "Ca2": {"Vzz_1e21_V_per_m2": -1.48, "asymmetry": 0.0, "isotope": "43Ca", "quadrupole_coupling_size_MHz": 1.46, "highest_NQR_line_MHz": 0.312}, "Sb": {"Vzz_1e21_V_per_m2": -4.11, "asymmetry": 0.0, "Vzz_axis": "along c (towards a neighbouring Ca)", "isotope": "121Sb", "quadrupole_coupling_size_MHz": 53.9, "highest_NQR_line_MHz": 16.2}, "B": {"Vzz_1e21_V_per_m2": 2.83, "asymmetry": 0.0, "isotope": "11B", "quadrupole_coupling_size_MHz": 2.78, "highest_NQR_line_MHz": 1.39}, "O": {"Vzz_1e21_V_per_m2": -4.26, "asymmetry": 0.79, "isotope": "17O", "quadrupole_coupling_size_MHz": 2.64, "highest_NQR_line_MHz": 0.722}}}, "structure": {"cell": {"a": 5.132, "c": 12.781}, "sites": [["Ca", "2b", 0, 0, 0.25], ["Ca", "4f", "1/3", "2/3", 0.6135], ["Sb", "2a", 0, 0, 0], ["B", "2c", "1/3", "2/3", 0.25], ["O", "6h", 0.4879, 0.9758, 0.25]], "relaxed_in": "r²SCAN", "starting_structure": "a calculated one, made by putting other elements into a structure from the Materials Project or the Crystallography Open Database and relaxing it with the learned potential PET-OMat"}, "ground_state": {"method": "r²SCAN", "program": "dft", "energy_above_hull_meV_per_atom": 0, "magnetic_order": "none"}, "notes_on_the_results": {"notes": ["By Löwdin's projections, Sb's p orbital along the axis of Vzz holds 1.45 electrons, and the two across it 1.47 each on average. These counts move charge from anions to cations, so they compare only between sites with like neighbours, and to about 0.03 electron. In our tests an imbalance of under 0.2 electron followed the gradient poorly."]}, "run_times": {"this_property": ["r²SCAN single point with electric field gradients (16 atoms, 192 k-points): 10 s on 4 vCPUs (AMD EPYC).", "r²SCAN single point (16 atoms, 192 k-points): 12 s on 4 vCPUs (AMD EPYC).", "Together these used 88 vCPU-seconds."]}}